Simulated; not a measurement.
{"formula": "NdTa7O19", "space_group": "P-6c2", "property": "lattice thermal conductivity", "of": {"temperature_K": 300}, "method": {"name": "the phonons' Boltzmann equation with three-phonon, four-phonon and isotope scattering, and wave-like tunnelling between branches, on forces from r²SCAN", "program": "Our DFT code, and phono3py 4.13, with our own scripts for the force constants, the four-phonon rates and the isotopes' scattering", "known_error": "In our test of r²SCAN near 300 K on 7 crystals with such strongly damped phonons, it was typically a factor of 1.4 from the measured value, and mostly too low. Our first tests had four-phonon rates from the quartic constants alone. With this record's method, on r²SCAN's or r²SCAN+rVV10's forces from our DFT code, 68 crystals' conductivities near 300 K lay a median of 12% above their measured values, and missed them by a factor of 1.3 on average. Most of those have no molecular ion."}, "notes": ["The conductivity is a mean over directions, for the perfect lattice as it is at 0 K, whether or not that survives to this temperature.", "The force constants were fitted to the forces in 26 randomly displaced supercells, with Born charges found by perturbation theory in our DFT code with r²SCAN.", "The strongest bonds set the cubic forces' share, which says little of a loosely held atom.", "The carriers' medians are weighted by the heat that each mode carries, and that of the free path needn't be the product of the other two. These medians follow whichever modes still carry the heat, so more scattering can raise them.", "The carriers' speed along a direction is only its part that way, and the figures that name no direction are of the mean.", "Branches are counted from the lowest at each wavevector.", "The phonons' mesh has 75 wavevectors, and a listed mode's share of the heat is that of all its equivalent wavevectors together. The modes nearest Γ also stand for the longer waves that the mesh misses, so their shares, and those of the lowest frequencies, depend on the mesh. The four-phonon rates are sampled at random, so the lifetime and share of a mode that is scattered mostly that way can be far off.", "Tunnelling between branches is in the conductivity, and is left out of the shares of the heat and of the medians.", "The 4f levels of Nd, which scatter phonons and hold heat in a real crystal, are left out.", "An element's sites are numbered in the order in which the structure lists them.", "Wavevectors q are in the reciprocal axes of the conventional cell.", "Our tests of these vibrations against measurement had no crystal with a partly filled 4f shell in the core.", "The values leave out spin–orbit coupling.", "The remaining notes are on the crystal's structure and ground state.", "Nd is calculated as trivalent, with its 4f electrons held in the core, so their moment and levels are left out. Its PAW file is pslibrary's, regenerated with an added f projector that was set by agreement with VASP.", "The gap in r²SCAN is usually too narrow, but the 4f levels that are left out, above all Pr's and Tb's, can really lie inside a wide gap, and make the real one narrower still.", "With spin–orbit coupling a gap in r²SCAN is usually too narrow, so it needn't be nearer the real one than the gap without.", "The ground state's values with spin–orbit coupling are our DFT code's without it, plus the changes that VASP finds in r²SCAN, since our DFT code can't add it with our PAW files that hold 4f electrons in the core."], "caution": "Some of these results are doubtful; see the notes after them.", "structure": {"cell": {"a": 6.232, "c": 19.981}, "sites": [["Nd", "2a", 0, 0, 0], ["Ta", "2c", "1/3", "2/3", 0], ["Ta", "12l", 0.0266, 0.3345, 0.1561], ["O", "4g", 0, 0, 0.1319], ["O", "4h", "1/3", "2/3", 0.1677], ["O", "6k", 0.0431, 0.2896, 0.25], ["O", "12l", 0.0976, 0.3855, 0.057], ["O", "12l", 0.4205, 0.0874, 0.6536]], "relaxed_in": "r²SCAN", "starting_structure": "a measured one from the Crystallography Open Database"}, "values": {"conductivity_W_per_m_K": 2.1, "conductivity_by_axis_W_per_m_K": {"a": 1.3, "b": 1.3, "c": 3.6}, "isotopically_pure_conductivity_W_per_m_K": 2.1, "conductivity_in_100_nm_grains_W_per_m_K": 1.6, "conductivity_by_axis_within_one_100_nm_grain_W_per_m_K": {"a": 1.3, "b": 1.3, "c": 2.2}, "frequency_below_which_heat_is_carried_in_100_nm_grains_cm-1": {"50%": 81, "90%": 325}, "percent_of_heat_by_the_lowest_three_branches_in_100_nm_grains": 26, "lattice_thermal_diffusivity_mm2_per_s": 0.83, "isochoric_heat_capacity_MJ_per_m3_K": 2.49, "heat_carriers": {"median_free_path_nm": null, "median_speed_km_per_s": 2.9, "median_lifetime_ps": null, "percent_of_heat_capacity_that_carries_half_the_heat": null}, "heat_carriers_along_the_best_direction": {"median_speed_km_per_s": 2.9, "median_lifetime_ps": null, "percent_of_heat_capacity_that_carries_half_the_heat": null}, "heat_carriers_along_the_worst_direction": {"median_speed_km_per_s": 1.8, "median_lifetime_ps": null, "percent_of_heat_capacity_that_carries_half_the_heat": null}, "frequency_below_which_heat_is_carried_cm-1": {"50%": 38, "90%": 202}, "percent_of_heat_by_frequency_cm-1": {"0 to 50": 57, "50 to 100": 15, "100 to 150": 13, "150 to 200": 5, "200 to 250": 2, "250 to 300": 1, "300 to 350": 2, "350 to 400": 1, "over 400": 4}, "percent_of_heat_by_branch": {"1": 21, "2": 22, "3": 4, "4": 3, "5": 9, "6": 1, "7 to 162": 40}, "modes_that_carry_the_most_heat": [{"branch": 1, "at": "q = (0, 0, 1/3)", "equivalent_wavevectors": 2, "frequency_cm-1": 17, "speed_km_per_s": 2.9, "lifetime_ps": null, "percent_of_heat": null}, {"branch": 2, "at": "q = (0, 0, 1/3)", "equivalent_wavevectors": 2, "frequency_cm-1": 17, "speed_km_per_s": 2.9, "lifetime_ps": null, "percent_of_heat": null}, {"branch": 5, "at": "q = (0, 0, 1/3)", "equivalent_wavevectors": 2, "frequency_cm-1": 38, "speed_km_per_s": 6.7, "lifetime_ps": null, "percent_of_heat": null}, {"branch": 2, "at": "q = (1/5, 0, 0)", "equivalent_wavevectors": 6, "frequency_cm-1": 37, "speed_km_per_s": 2.7, "lifetime_ps": null, "percent_of_heat": null}, {"branch": 3, "at": "q = (0, 0, 1/3)", "equivalent_wavevectors": 2, "frequency_cm-1": 32, "speed_km_per_s": 2.5, "lifetime_ps": null, "percent_of_heat": null}, {"branch": 4, "at": "q = (0, 0, 1/3)", "equivalent_wavevectors": 2, "frequency_cm-1": 32, "speed_km_per_s": 2.5, "lifetime_ps": null, "percent_of_heat": null}, {"branch": 1, "at": "q = (1/5, 0, 1/3)", "equivalent_wavevectors": 12, "frequency_cm-1": 37, "speed_km_per_s": 3.1, "lifetime_ps": null, "percent_of_heat": null}, {"branch": 10, "at": "q = (0, 0, 1/3)", "equivalent_wavevectors": 2, "frequency_cm-1": 73, "speed_km_per_s": 5.7, "lifetime_ps": null, "percent_of_heat": null}], "heat_capacity_weighted_anharmonic_linewidth_percent_of_frequency": 5.4, "cubic_forces_at_classical_thermal_displacements_percent_of_harmonic": 12, "four_phonon_percent_of_heat_carrying_phonons_scattering": 25, "tunnelling_percent_of_conductivity": 35}, "ground_state": {"method": "r²SCAN", "program": "our DFT code", "energy_above_hull_meV_per_atom": 0, "magnetic_order_without_4f_moments": "none"}, "notes_on_the_results": {"notes": ["The isotopes' scattering is by Tamura's formula, with each atom's density of modes from our own sum over 6,172 wavevectors, in place of phono3py's widths.", "The four-phonon rates are our own sum of the golden rule. Beside the quartic constants, their amplitude has the cubic ones in second order, which cancel much of the quartic term where stiff bonds swing.", "Resonances, which the three-phonon rates already count, are subtracted from the four-phonon ones, and a rate that then falls below zero is set to zero.", "The conductivity may not be converged, since the mesh of phonons has only 75 wavevectors.", "The values along a and b are rough, since in the relaxation-time approximation they change by 22% between a coarser mesh of phonons and this one.", "In a piezoelectric crystal single modes' lifetimes are sensitive to the dynamical quadrupoles, which are left out. So the listed modes have no lifetimes or shares of the heat, and only the speed is given for the carriers.", "The conductivity would be 36% higher without four-phonon scattering, and unchanged in the relaxation-time approximation.", "Our own correction for the longest sound waves, which phono3py's mesh samples poorly, has taken 5% off the conductivity.", "The grains' walls are taken to scatter every phonon. The conductivity in grains includes 0.72 W/(m K) of tunnelling, which was calculated again with the walls' scattering added to the modes' widths. The values by axis within one grain include tunnelling.", "Tunnelling isn't calculated again for the mean values without four-phonon scattering and with one isotope of each element, but is held at 0.72 W/(m K).", "By the fitted force constants, the lowest optical mode at Γ is 42 cm⁻¹, moving the atoms mostly perpendicular to c, with 82% of its kinetic energy on Ta (71% on Ta2 and 11% on Ta1) and 11% on O; and the lowest mode of the waves that double the cell, at A, is 25 cm⁻¹, moving the atoms mostly perpendicular to c, with 77% of its kinetic energy on Ta (67% on Ta2) and 16% on O. Under 40 cm⁻¹ the fit can be off by tens of cm⁻¹, and can hide a weak instability. A mode can be low because its atoms are heavy, so these shares needn't show which atom is held most loosely.", "At 300 K its phonons are strongly damped. Heat then also shifts their frequencies, which is left out, and can change the value by a third or more.", "A separate calculation of its harmonic spectrum, by frozen waves, found no imaginary mode at its own wavevectors.", "The remaining notes are on the crystal's structure and ground state.", "Learned potentials relaxed some other structures of this formula and put them higher, and DFT didn't calculate them, so one may still be lower.", "The ground state's band edges weren't searched for again with spin–orbit coupling, so its gap with that may be too wide."]}, "run_times": {"this_property": ["Drawing of randomly displaced supercells: 4 s on 4 vCPUs (Intel Xeon).", "Our DFT code, r²SCAN single point, 30 runs: from 17 s (162 atoms, 4 k-points) to 2.9 min (270 atoms, 3 k-points) on 16 vCPUs, summing to 32 min.", "Our DFT code, r²SCAN DFPT permittivity and Born charges with their ground state (54 atoms, 32 k-points, 32-point k-mesh for the field's response in a reduced basis): 4.9 min on 16 vCPUs (AMD EPYC).", "phono3py and our own script, phonon Boltzmann transport with three-phonon scattering and randomly sampled four-phonon processes, after a fit of force constants to given forces (54 atoms, 75 three-phonon q-points): 37 min on 16 vCPUs (AMD EPYC).", "Together these used 20 vCPU-hours."]}}